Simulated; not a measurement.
{"formula": "C11H8BrN3O3", "space_group": "P2_1", "property": "relaxed structure and formation energy", "method": {"name": "r²SCAN+rVV10", "program": "dft", "known_error": "On molecular and organic crystals with hydrogen in our tests, none with a Hubbard U, it put 14 formation energies 0.1 eV per atom below their measured enthalpies, and made volumes 5% too small, on average. Its competing phases and elements may have used any of our builds. Put on one zero, their energies agreed within 0.13 meV per atom in nine of ten, but about one magnetic run in fifty ended in another state."}, "notes": ["The hull is built from a list of measured and predicted phases of these elements, in the same method. Most of those were relaxed by a learned potential and then loosely by DFT, which in a few left the potential's cell as it was.", "The formation energy leaves out zero-point energy, which matters with so much hydrogen, and in our tests those of compounds rich in N–H bonds lay 0.06 to 0.19 eV per atom below their measured enthalpies.", "The cohesive energy is relative to free atoms, and not to free molecules.", "An organic compound can lie far above the hull and still keep, since its bonds change only over high barriers.", "The groups are judged by their atoms' distances, and leave out bonds to metals.", "A label such as C1 counts that element's sites, in the structure's order.", "The formation energy is relative to graphite, H₂ molecules, O₂ molecules, N₂ molecules and solid Br₂.", "Our list of phases has no other structure of this formula, so none was compared.", "In a crystal of molecules, the gap in r²SCAN+rVV10 was typically 35 to 45% narrower than by G₀W₀ in our tests."], "structure": {"cell": {"a": 9.348, "b": 5.039, "c": 12.644, "beta": 110.97}, "sites": [["C", "2a", 0.0422, 0.0037, 0.1791], ["C", "2a", 0.0461, 0.6774, 0.317], ["C", "2a", 0.0887, 0.2831, 0.6793], ["C", "2a", 0.0925, 0.6115, 0.8167], ["C", "2a", 0.114, 0.7883, 0.2454], ["C", "2a", 0.1594, 0.5, 0.7453], ["C", "2a", 0.2176, 0.0087, 0.0831], ["C", "2a", 0.2636, 0.6853, 0.2436], ["C", "2a", 0.2934, 0.7898, 0.1423], ["C", "2a", 0.3978, 0.7437, 0.357], ["C", "2a", 0.4152, 0.6847, 0.1162], ["H", "2a", 0.1, 0.5097, 0.3702], ["H", "2a", 0.1434, 0.7823, 0.8685], ["H", "2a", 0.1845, 0.2927, 0.9644], ["H", "2a", 0.2645, 0.5812, 0.7412], ["H", "2a", 0.2604, 0.4682, 0.242], ["H", "2a", 0.3405, 0.0917, 0.9793], ["H", "2a", 0.3681, 0.6746, 0.4278], ["H", "2a", 0.5032, 0.6552, 0.3557], ["O", "2a", 0.0999, 0.1243, 0.1043], ["O", "2a", 0.3428, 0.1582, 0.4124], ["O", "2a", 0.4922, 0.637, 0.6718], ["N", "2a", 0.2452, 0.1286, 0.9986], ["N", "2a", 0.4211, 0.0329, 0.3692], ["N", "2a", 0.4835, 0.0939, 0.9043], ["Br", "2a", 0.1752, 0.1354, 0.5782]], "relaxed_in": "r²SCAN+rVV10", "before_relaxation": {"source": "a measured one from the Crystallography Open Database", "space_group": "P2_1", "cell": {"a": 9.426, "b": 5.109, "c": 12.799, "beta": 110.28}, "sites": [["C", "2a", 0.0429, 0, 0.1827], ["C", "2a", 0.0484, 0.681, 0.3179], ["C", "2a", 0.0846, 0.2837, 0.6767], ["C", "2a", 0.0905, 0.6048, 0.8132], ["C", "2a", 0.1155, 0.7916, 0.2466], ["C", "2a", 0.1563, 0.4952, 0.7415], ["C", "2a", 0.2166, 0.0065, 0.0852], ["C", "2a", 0.2636, 0.6896, 0.2434], ["C", "2a", 0.2928, 0.7982, 0.1435], ["C", "2a", 0.3969, 0.7425, 0.3538], ["C", "2a", 0.4158, 0.695, 0.1155], ["H", "2a", 0.0943, 0.5349, 0.3628], ["H", "2a", 0.1366, 0.7498, 0.8589], ["H", "2a", 0.184, 0.2563, 0.969], ["H", "2a", 0.2478, 0.5633, 0.7371], ["H", "2a", 0.2535, 0.4955, 0.2337], ["H", "2a", 0.319, 0.1423, 0.978], ["H", "2a", 0.373, 0.669, 0.4174], ["H", "2a", 0.4898, 0.6565, 0.3514], ["O", "2a", 0.0984, 0.122, 0.1064], ["O", "2a", 0.3448, 0.1541, 0.4114], ["O", "2a", 0.4859, 0.6312, 0.6666], ["N", "2a", 0.2411, 0.1259, 0.9994], ["N", "2a", 0.4221, 0.0293, 0.369], ["N", "2a", 0.4848, 0.1106, 0.905], ["Br", "2a", 0.1716, 0.1345, 0.5771]]}}, "values": {"formation_energy_eV_per_atom": -0.074, "energy_above_hull_meV_per_atom": 414, "cohesive_energy_eV_per_atom": 4.99, "band_gap_eV": 2.25, "gap_is_direct": false, "least_direct_gap_eV": 2.26, "density_g_per_cm3": 1.85, "volume_Å3_per_atom": 10.7, "magnetic_order": "none", "covalent_groups_of_non_metals_per_formula_unit": {"C11H8BrN3O3": 1}, "dimensions_of_bonding": 0, "is_polar": true, "nearest_neighbours_Å": {"H–N": 1.01, "C–H": 1.08, "C–N": 1.16, "O–N": 1.22, "C–O": 1.35, "C–C": 1.38, "C–Br": 1.89}, "neighbours": {"C1": "1 O at 1.39 Å and 2 C at 1.39 Å", "C2, C4 and C6": "1 H at 1.08 to 1.09 Å and 2 C at 1.38 to 1.39 Å (C–C–C 119 to 120°)", "C3": "2 C at 1.38 and 1.39 Å (122° apart) and 1 Br at 1.89 Å", "C5 and C9": "3 C at 1.38 to 1.50 Å", "C7": "1 N at 1.33 Å, 1 O at 1.35 Å and 1 C at 1.38 Å", "C8": "1 H at 1.09 Å and 3 C (2 at 1.50 and 1 at 1.56 Å)", "C10": "2 H at 1.09 Å (112° apart), 1 N at 1.47 Å and 1 C at 1.56 Å (N–C–C 109°)", "C11": "1 N at 1.16 Å and 1 C at 1.40 Å (N–C–C 179°)", "H1, H2, H4, H5, H7 and H8": "1 C at 1.08 to 1.09 Å", "H3": "1 N at 1.01 Å, facing 1 O at 2.99 Å (N–H···O 152°, beyond van der Waals contact)", "H6": "1 N at 1.02 Å, facing 1 N at 1.90 Å (N–H···N 162°)", "O1": "2 C at 1.35 and 1.39 Å (119° apart)", "O2 and O3": "1 N at 1.22 to 1.23 Å", "N1": "2 H at 1.01 and 1.02 Å (117° apart) and 1 C at 1.33 Å", "N2": "2 O at 1.22 and 1.23 Å (124° apart) and 1 C at 1.47 Å", "N3": "1 C at 1.16 Å", "Br": "1 C at 1.89 Å"}, "lowest_mixture_of_other_formulas": [{"formula": "C", "share_of_atoms": 0.346}, {"formula": "NH4Br", "space_group": "P-43m", "share_of_atoms": 0.231, "formation_energy_eV_per_atom": -0.6, "structure_is_from": "the Materials Project"}, {"formula": "C3H3O3N3", "space_group": "C2/c", "share_of_atoms": 0.231, "formation_energy_eV_per_atom": -0.711, "structure_is_from": "the Materials Project"}, {"formula": "NH4HCO3", "space_group": "Pccn", "share_of_atoms": 0.192, "formation_energy_eV_per_atom": -0.965, "structure_is_from": "the Materials Project"}], "energy_above_that_mixture_meV_per_atom": 414}, "measured": ["Measured at 100 K: a = 9.426 Å, b = 5.109 Å, c = 12.799 Å and β = 110.28° (Li et al., ACS Catalysis, 2012; COD 4506586). The relaxed volume is 3.8% smaller. In the measured cell, the relaxed fractional coordinates put every atom but H within 0.09 Å of its measured place, and every H within 0.33 Å. A measured place of H is often rough, above all where it was found with X-rays, which hardly see H and put it too near the atom that it is bonded to."], "notes_on_the_results": {"notes": ["DFT reaches this structure both by itself and after a learned potential has taken the relaxation's first steps. No distortion of lower symmetry was looked for, except any that an order of spins or orbitals brings, so the crystal may be unstable against one.", "The strongest bonds, judged by their lengths, form separate C₁₁H₈O₃N₃Br groups, and the shortest contact between those is H–N at 1.90 Å. Between atoms other than H it is N–N at 2.88 Å.", "No moments survive from a start with parallel spins.", "The band gap is indirect, from Γ to a point near k = (0.5, 0.28, 0). The least direct gap lies at a point near k = (0, 0.28, 0). Here k is in the reciprocal axes of the conventional cell."]}, "run_times": {"relaxation_and_ground_state": ["The learned potential PET-MAD, first guess at the structure, which DFT may not use (52 atoms): 40 s on 4 vCPUs (AMD EPYC).", "r²SCAN+rVV10 single point, 2 runs (52 atoms, 18 k-points, spin-polarised): 11 to 20 s each on 16 vCPUs.", "r²SCAN+rVV10 relaxation, 4 runs (52 atoms): from 23 s (12 k-points, 3 steps) to 44 s (18 k-points, 13 steps) on 16 vCPUs, summing to 2.1 min.", "r²SCAN+rVV10 single point with band energies, 2 runs (52 atoms, 18 k-points): 15 s (bands at 29 k-points) and 18 s (bands at 56 k-points) on 16 vCPUs.", "Together these used 54 vCPU-minutes."]}}